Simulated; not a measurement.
{"formula": "YbRu3B2", "space_group": "P6/mmm", "property": "surface energy and work function", "of": {"face": "(0 0 0 1)", "terminations": ["YbB2, with 3 Ru at 1.49 Å beneath it as cut", "3 Ru, with YbB2 at 1.49 Å beneath it as cut"]}, "method": {"name": "r²SCAN on a slab", "program": "dft", "known_error": "In our r²SCAN tests on four faces of Fe and Ni, work functions were 0.25 to 1.0 eV too low, and Fe's mean surface energy matched measurement; other magnets' are untested."}, "notes": ["The slab was started in the crystal's magnetic order, and no other was tried at the face.", "Its f electrons can settle in other orbitals than the crystal's, which isn't checked directly. In our tests that moved a metal's surface energy by about 0.1 J/m², and made an oxide's far too high.", "The surface stress is rough: in our test on one face of a metal, it went from 0.8 to 1.9 N/m with the mesh and the thickness.", "The moments are sizes, for each element's outermost atoms, however deep those lie. Each is within a sphere whose radius is about 0.4 of its atom's shortest bond, so a change in that bond at the face changes the value by that alone.", "The cut breaks 23.0 Ru–B (2.17 Å), 23.0 Yb–Ru (3.12 Å), 11.5 Ru–Ru (2.98 Å) and 3.8 Yb–Yb (2.98 Å) bonds per nm², for the two new faces together.", "The slab's two sides differ, so its energy and stress are their means, and any pair of numbers is in the order of the terminations.", "The slab is bare and stoichiometric. A learned potential (PET-OMat) chose its cut and starting positions, from which r²SCAN relaxed it, with its middle held. A reconstruction may have been missed, and no other thickness was tried.", "The values leave out spin–orbit coupling.", "The remaining notes are on the crystal's structure and ground state.", "r²SCAN binds trivalent Yb too weakly, by about 0.6 eV for each Yb atom beyond its usual error, and divalent YbCl₂ by 0.4, in our tests against measurement. It also puts Yb's filled 4f levels too high, which narrows the gap of a compound of divalent Yb or closes it.", "r²SCAN can give a metal moments that are too large, or that the real one lacks, and can choose the wrong order."], "caution": "Some of these results are doubtful; see the notes after them.", "structure": {"cell": {"a": 5.487, "c": 2.98}, "sites": [["Yb", "1a", 0, 0, 0], ["Ru", "3g", 0.5, 0, 0.5], ["B", "2c", "1/3", "2/3", 0]], "relaxed_in": "r²SCAN", "starting_structure": "a measured one from the Crystallography Open Database", "slab": {"atoms": 24, "thickness_A": 11.9, "surface_cell": {"a": 5.49, "b": 5.49, "gamma": 120.0}}}, "values": {"mean_surface_energy_J_per_m2": 2.58, "work_function_eV": [2.34, 4.33], "mean_tensile_surface_stress_averaged_over_directions_N_per_m": -0.2, "outer_atoms_move_out_from_slab_middle_A": [{"Yb": 0.07, "B": -0.2}, {"Ru": -0.15}], "moment_within_spheres_of_topmost_atoms_μB": [{"Yb": 0.23}, {"Yb": 0.44}], "their_moment_within_spheres_in_the_crystal_μB": [{"Yb": 0.42}, {"Yb": 0.42}]}, "ground_state": {"method": "r²SCAN", "program": "dft", "energy_above_hull_meV_per_atom": 0, "magnetic_order": "ferromagnetic", "kind_of_order_is_decided_in_this_method": false}, "notes_on_the_results": {"notes": ["Those differ slightly, which adds to the error of any difference between the runs, and can by itself fail a check.", "Another cut of this face gives 2.68 J/m².", "The remaining notes are on the crystal's structure and ground state.", "The magnetic order is undecided, since the lowest states are too close to rank with confidence.", "Spin–orbit coupling takes the ground state's density of states at the Fermi level from 0.98 to 1.40 per eV per atom. So large a change may come from a sharp peak, and is then unreliable."]}, "run_times": {"this_property": ["The learned potential PET-OMat, first guess at the structure, which DFT may not use (6 atoms): 12 s on 4 vCPUs (AMD EPYC).", "The learned potential PET-OMat, screening and relaxations of candidate slabs, 3 runs (at most 96 atoms): from 35 s (1 face) to 5.0 min (10 faces) on 16 vCPUs (AMD EPYC), summing to 6.8 min.", "r²SCAN relaxation in a fixed cell, 2 runs (spin-polarised, cell with vacuum): 62 s (18 atoms, 91 k-points, 5 steps) and 2.1 min (24 atoms, 52 k-points, 7 steps) on 16 vCPUs (AMD EPYC).", "r²SCAN single point, 3 runs (spin-polarised, cell with vacuum): from 84 s (18 atoms, 190 k-points) to 2.8 min (24 atoms, 114 k-points) on 16 vCPUs (AMD EPYC), summing to 5.8 min.", "r²SCAN single point, 3 runs (6 atoms, spin-polarised): from 2.1 min (2,200 k-points) to 13 min (2,660 k-points) on 4 vCPUs (AMD EPYC), summing to 24 min.", "r²SCAN single point, 2 runs (spin-polarised): 3.4 min (12 atoms, 1,320 k-points) and 11 min (24 atoms, 100 k-points, cell with vacuum) on 16 vCPUs (AMD EPYC).", "r²SCAN single point (48 atoms, 60 k-points, spin-polarised, cell with vacuum): 98 min on 32 vCPUs (Intel Xeon).", "r²SCAN relaxation in a fixed cell, with its SCF unconverged, 3 runs (spin-polarised, cell with vacuum): from 4.4 min (24 atoms, 49 k-points) to 31 min (48 atoms, 28 k-points) on 16 vCPUs (AMD EPYC), summing to 46 min.", "r²SCAN relaxation in a fixed cell, 2 runs (24 atoms, spin-polarised, cell with vacuum): 15 min (49 k-points, 4 steps) and 65 min (52 k-points, 5 steps) on 16 vCPUs (AMD EPYC).", "r²SCAN relaxation in a fixed cell (48 atoms, 28 k-points, spin-polarised, cell with vacuum, 7 steps): 3.1 h on 32 vCPUs (AMD EPYC).", "r²SCAN single point, with its SCF unconverged (48 atoms, 60 k-points, spin-polarised, cell with vacuum): 1.9 h on 16 vCPUs (AMD EPYC).", "Together these used 226 vCPU-hours.", "These runs were for 5 cuts of its faces together."]}}